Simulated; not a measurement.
{"formula": "Ba2InAlO5", "space_group": "P6_3/mmc", "property": "surface energy and band edges", "of": {"face": "(1 0 -1 1)", "terminations": ["Ba, with O at 0.11 Å beneath it as cut", "Al, with O at 0.14 Å beneath it as cut"]}, "method": {"name": "r²SCAN on a slab", "program": "dft"}, "notes": ["The slab's two sides differ, so its energy and stress are their means, and any pair of numbers is in the order of the terminations.", "The slab is bare and stoichiometric. A learned potential (PET-OMat) chose its cut.", "The remaining notes are on the crystal's structure and ground state.", "A real form can lie above another if it is made at high pressure or temperature. DFT can also misrank two forms, as r²SCAN puts rutile above anatase, and hcp Co above bcc.", "The gap of an oxide of Zn, Cd, In or tetravalent Sn in r²SCAN is often half the real one."], "caution": "Some of these results are doubtful; see the notes after them.", "structure": {"cell": {"a": 5.86, "c": 19.765}, "sites": [["Ba", "2a", 0, 0, 0], ["Ba", "2c", "1/3", "2/3", 0.25], ["Ba", "4f", "1/3", "2/3", 0.6057], ["In", "4f", "1/3", "2/3", 0.0667], ["Al", "4e", 0, 0, 0.1631], ["O", "2b", 0, 0, 0.25], ["O", "6g", 0.5, 0, 0], ["O", "12k", 0.1633, 0.3266, 0.1338]], "relaxed_in": "r²SCAN", "starting_structure": "a measured one from the Crystallography Open Database", "slab": {"atoms": 180, "thickness_A": 24.6, "surface_cell": {"a": 5.86, "b": 20.62, "gamma": 81.8}}}, "values": {"mean_surface_energy_J_per_m2": null, "ionisation_energy_eV": null, "electron_affinity_eV": null}, "ground_state": {"method": "r²SCAN", "program": "dft", "energy_above_hull_meV_per_atom": 18, "magnetic_order": "none"}, "notes_on_the_results": {"notes": ["As cut, the slab has an electric field inside, from a polar cut or from charge that passes between its sides, and it wasn't relaxed. Another termination of this face needn't have one. Such a field tilts a slab's levels, and makes its energy depend on its thickness. So its figures are unreliable, and none is given as a value.", "The cut breaks 15.9 Ba–O (2.69 to 3.12 Å), 3.3 In–O (2.14 to 2.18 Å) and 2.5 Al–O (1.76 Å) bonds per nm², besides 1.7 Ba–O (3.38 Å) contacts, for the two new faces together.", "The remaining notes are on the crystal's structure and ground state.", "The crystal lies 18 meV per atom above another structure of this formula, one built by analogy with a form of Ba₂InGaO₅, in space group Imma."], "on_the_method": {"known_error": "None applies, since it gives no value."}}, "run_times": {"this_property": ["The learned potential PET-OMat, first guess at the structure, which DFT may not use (36 atoms): 12 s on 4 vCPUs (AMD EPYC).", "The learned potential PET-OMat, screening and relaxations of candidate slabs, 5 runs: from 3.1 min (at most 128 atoms, 1 face) to 13 min (at most 200 atoms, 8 faces) on 16 vCPUs, summing to 32 min.", "r²SCAN relaxation in a fixed cell, 6 runs (cell with vacuum): from 15 s (36 atoms, 9 k-points, 6 steps) to 2.0 min (144 atoms, 3 k-points, 9 steps) on 16 vCPUs, summing to 6.0 min.", "r²SCAN single point, 17 runs: from 15 s (72 atoms, 16 k-points) to 19 min (180 atoms, 30 k-points, cell with vacuum) on 16 vCPUs, summing to 53 min.", "r²SCAN single point, 6 runs (36 atoms): from 31 s (32 k-points) to 65 s (40 k-points) on 4 vCPUs (Intel Xeon), summing to 4.5 min.", "r²SCAN single point, 2 runs (180 atoms, 30 k-points, cell with vacuum): 11 to 15 min each on 32 vCPUs (Intel Xeon).", "r²SCAN single point with band energies, 3 runs (cell with vacuum): from 64 s (72 atoms, 16 k-points, bands at 12 k-points) to 7.9 min (144 atoms, 8 k-points, bands at 13 k-points) on 16 vCPUs (Intel Xeon), summing to 16 min.", "r²SCAN single point with band energies (36 atoms, 32 k-points, bands at 1 k-point): 28 s on 4 vCPUs (Intel Xeon).", "HSE06 single point (36 atoms, 32 k-points): 24 s on 32 vCPUs (AMD EPYC).", "HSE06 single point, 3 runs (cell with vacuum): from 34 s (36 atoms, 9 k-points) to 4.5 min (108 atoms, 3 k-points) on 16 vCPUs (Intel Xeon), summing to 8.1 min.", "Together these used 45 vCPU-hours.", "These runs were for 7 cuts of its faces together."]}}